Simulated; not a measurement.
{"property": "migration barrier of a dopant or an impurity", "host": "Mo", "host_structure": "bcc", "guest": "W", "defect": "W on a site of Mo, paired with a vacancy of Mo", "definition": "The highest point of the lowest path that was found on which the guest can travel without end in at least one direction, counted from the defect's lowest form (a form is a relaxed local minimum). As for diffusion in equilibrium, the path needn't pass through that form, though a guest that starts there has to get out of it first. Only paths on which the vacancy stays within 4.5 Å of the guest's site count, so the path has any way that the vacancy needs round the guest as well as their exchange. It leaves out the energy to form the vacancy.", "method": "Plane-wave PAW DFT in our DFT code, on the host's r²SCAN lattice, with the supercell fixed and all atoms free. Forms were relaxed from many starts and joined by climbing-image elastic bands, in r²SCAN at 420 eV, in 128 sites with 2×2×2 k-points. In all it took 11 relaxations and 9 bands in r²SCAN. r²SCAN's barrier is from single points on the deciding structures, at 520 eV with 4×4×4 k-points. It has no spin polarisation. There is no zero-point, thermal, spin–orbit or added dispersion term.", "known_errors": "r²SCAN missed 10 measured activation energies of solutes in Cu and Al by 0.23 eV on average (at worst 0.56 too low). No other host was checked. The search can miss a lower form or path. A second one, with other random starts and twice the effort, moved 3 of 97 barriers by over 0.1 eV. VASP, on the same structures, came within 0.02 eV of 18 r²SCAN barriers of closed-shell defects in hosts with a gap, on average, and 0.11 at worst.", "migration_barrier_eV": {"r2SCAN": 1.74}, "r2SCAN_barrier_is_for_travel": "in all three dimensions", "highest_hop_in_which_the_guest_moves": {"top_over_the_lowest_form_eV": {"r2SCAN": 1.74}, "top_over_its_own_lower_end_in_r2SCAN_as_relaxed_eV": 1.62}, "diffusion_by_thermal_vacancies": {"about": "The activation energy is the formation energy, less the binding (positive if they attract), plus the migration barrier, all in r²SCAN.", "r2SCAN_vacancy_formation_eV": 3.07, "r2SCAN_binding_of_the_lowest_pair_eV": 0.02, "r2SCAN_activation_energy_eV": 4.78}, "directions": {"about": "These are r²SCAN's as relaxed, and those by extent count from form A. Directions and planes are in the conventional cell, and stand for their equivalents, which together may span more dimensions than one path does. All but the lowest had a lighter search, and so are upper bounds.", "r2SCAN_barriers_by_extent_of_travel_eV": {"in all three dimensions": 1.68}}, "path": {"about": "Structures and energies here are r²SCAN's as relaxed, before the final single points, and energies count from form A. A letter stands for all of a form's copies by symmetry, and a hop may be taken either way. Up to five of the lowest forms are listed, with those on the path. Other atoms than those named may lie well off their sites.", "forms": {"A": {"r2SCAN_energy_eV": 0.0, "is": "W on a site of Mo, with a site of Mo empty 3.1 Å from its own. Nearest to the guest are 8 Mo at 2.70 to 2.75 Å and 5 Mo at 3.14 to 3.18 Å."}, "B": {"r2SCAN_energy_eV": 0.0, "is": "W on a site of Mo, with a site of Mo empty 4.5 Å from its own. Nearest to the guest are 8 Mo at 2.73 Å and 6 Mo at 3.14 to 3.16 Å."}, "C": {"r2SCAN_energy_eV": 0.05, "is": "W on a site of Mo, with a site of Mo empty 2.7 Å from its own. Nearest to the guest are 7 Mo at 2.70 to 2.74 Å and 6 Mo at 3.13 to 3.16 Å."}}, "hops": [{"hop": 1, "between": ["C", "A"], "largest_moves": "Mo by 2.7 Å", "r2SCAN_energies_along_it_eV": [0.05, 0.42, 1.23, 1.4, 1.41, 1.23, 0.48, 0.0]}, {"hop": 2, "between": ["C", "C"], "largest_moves": "W by 2.7 Å", "r2SCAN_energies_along_it_eV": [0.05, 0.43, 1.22, 1.62, 1.68, 1.57, 0.62, 0.05], "is_the_highest": true}], "a_sequence_of_hops_that_repeats": [1, 2, 1], "at_the_highest_saddle": "Nearest to the guest are 6 Mo at 2.66 Å."}, "r2SCAN_as_relaxed_by_sites_in_the_supercell_eV": {"128": 1.68}, "structures": {"about": "The cells are the host's r²SCAN ones. The atoms are those within 4.5 Å of the guest, in Å from it, as r²SCAN relaxed them. The saddle needn't lie beside the lowest form.", "space_group": "Im-3m (229)", "conventional_cell_ang": [[3.151, 0.0, 0.0], [0.0, 3.151, 0.0], [0.0, 0.0, 3.151]], "supercell_ang": [[0.0, 12.605, 0.0], [12.605, 0.0, 0.0], [0.0, 0.0, -12.605]], "lowest_form": ["W 0.00 0.00 0.00", "Mo 1.55 1.57 -1.57", "Mo 1.55 -1.57 -1.57", "Mo 1.55 -1.57 1.57", "Mo 1.55 1.57 1.57", "Mo -1.61 1.57 -1.57", "Mo -1.61 -1.58 -1.57", "Mo -1.61 -1.58 1.58", "Mo -1.61 1.57 1.58", "Mo -0.03 0.00 3.14", "Mo -0.03 -3.14 0.00", "Mo -0.03 0.00 -3.14", "Mo -0.03 3.14 0.00", "Mo -3.18 0.00 0.00", "Mo 3.12 -3.11 0.00", "Mo 3.12 0.00 -3.11", "Mo 3.12 0.00 3.11", "Mo 3.12 3.11 0.00", "Mo -0.02 -3.14 -3.14", "Mo -0.02 -3.14 3.14", "Mo -0.02 3.14 -3.14", "Mo -0.02 3.14 3.14", "Mo -3.19 0.00 -3.15", "Mo -3.19 0.00 3.15", "Mo -3.19 3.15 0.00", "Mo -3.19 -3.15 0.00"], "highest_saddle": ["W 0.00 0.00 0.00", "Mo -2.41 0.81 -0.81", "Mo -0.81 -0.81 -2.41", "Mo -0.81 2.41 0.81", "Mo 0.81 -2.41 -0.81", "Mo 2.41 -0.81 0.81", "Mo 0.81 0.81 2.41", "Mo -2.33 -2.33 -0.77", "Mo -2.33 0.77 2.33", "Mo 0.77 -2.33 2.33", "Mo -0.77 2.33 -2.33", "Mo 2.33 -0.77 -2.33", "Mo 2.33 2.33 0.77", "Mo -3.90 -0.78 0.78", "Mo -0.78 -3.90 0.78", "Mo -0.78 -0.78 3.90", "Mo 0.79 3.90 -0.79", "Mo 0.79 0.79 -3.90", "Mo 3.90 0.79 -0.79", "Mo -2.36 -2.36 2.36", "Mo 2.36 2.36 -2.36"]}, "warnings_in_any_run_including_those_set_aside": {"cutoff_below_recommended": "The cutoff of 420 eV is below the recommended 500 eV."}, "run_times": ["a stretch of the search, which is many r²SCAN relaxations and elastic bands, in our DFT code, 2 runs (127 atoms): 1,405 to 6,375 s each on 32 vCPUs (AMD EPYC).", "r²SCAN single point, at the higher cutoff and on the finer mesh, in our DFT code, 4 runs (127 atoms): 277 to 317 s each on 16 vCPUs (AMD EPYC).", "r²SCAN single point, at the higher cutoff and on the finer mesh, in our DFT code, 4 runs (127 atoms): 504 to 514 s each on 32 vCPUs (AMD EPYC).", "r²SCAN relaxation and single point of a cell without the pair, in our DFT code, 3 runs (127 to 128 atoms): 394 to 510 s each on 16 vCPUs (AMD EPYC).", "r²SCAN relaxation and single point of a cell without the pair, in our DFT code, 3 runs (127 to 128 atoms): 544 to 641 s each on 32 vCPUs (AMD EPYC)."]}